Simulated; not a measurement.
{"formula": "SrCaCrF7", "space_group": "Pnma", "property": "magnetic ground state among collinear orders", "method": {"name": "r²SCAN+U (U = 1 eV on Cr)", "program": "dft", "known_error": "On oxides and halides with a U in our tests, it told rightly whether a magnet has a net moment or is an antiferromagnet in 158 of 184, missed measured ordered moments by 0.3 μB on average, and gave an order to 10 of 11 that really have none. Its competing phases and elements may have used any of our builds. Put on one zero, their energies agreed within 0.13 meV per atom in nine of ten, but about one magnetic run in fifty ended in another state."}, "notes": ["The moments are spins alone, and a site's is that within a sphere whose radius is about 0.4 of its atom's shortest bond.", "In our tests on five chlorides and bromides, the gap in r²SCAN with a U was up to 1.5 eV too narrow. We have tested no fluoride, whose gap may be several eV too narrow."], "caution": "Some of these results are doubtful; see the notes after them.", "structure": {"cell": {"a": 7.936, "b": 7.298, "c": 9.847}, "sites": [["Sr", "4c", 0.1967, 0.25, 0.1087], ["Ca", "4c", 0.3791, 0.25, 0.7562], ["Cr", "4c", 0.1833, 0.25, 0.4445], ["F", "4c", 0.1237, 0.25, 0.8606], ["F", "4c", 0.3927, 0.25, 0.3554], ["F", "4c", 0.4625, 0.25, 0.9769], ["F", "8d", 0.1152, 0.065, 0.3172], ["F", "8d", 0.2396, 0.5769, 0.0775]], "relaxed_in": "r²SCAN+U (U = 1 eV on Cr)", "starting_structure": "a calculated one from the Materials Project"}, "values": {"magnetic_order": "ferromagnetic", "kind_of_order_is_decided_in_this_method": false, "net_moment_μB_per_formula_unit": 3.0, "magnetisation_T": 0.25, "site_moments_μB": {"Cr": 2.38}, "list_of_orders": [{"order": "parallel spins", "energy_meV_per_magnetic_atom": 0}, {"order": "spins opposed in half of the Cr–Cr pairs at 4.79 Å, none at 5.51 Å and all at 7.21 Å", "energy_meV_per_magnetic_atom": 0.0}, {"order": "spins opposed in half of the Cr–Cr pairs at 4.79 Å, none at 5.51 Å and none at 7.21 Å", "energy_meV_per_magnetic_atom": 0.0}, {"order": "spins opposed in all of the Cr–Cr pairs at 4.79 Å, none at 5.51 Å and none at 7.21 Å", "energy_meV_per_magnetic_atom": 0.1}]}, "ground_state": {"method": "r²SCAN+U", "program": "dft", "energy_above_hull_meV_per_atom": 1}, "notes_on_the_results": {"notes": ["By their coarse meshes of k-points, the list's energies can be several meV off.", "The lowest orders that were compared lie within 1 meV per magnetic atom of each other, so in this method the crystal would order only below about 10 K, if at all, unless other pairs of spins couple more strongly.", "The magnetic order is undecided, since the lowest states are too close to rank with confidence. One of them has opposed spins and no net moment, and the values are for another.", "This is the lowest state found from 13 collinear starts. The list's distances and energies, per Cr, are from rougher runs with fewer k-points, on the structure relaxed from parallel spins. The list leaves out further states, from +0.1 up."]}}